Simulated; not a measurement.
{"formula": "Ca2MnTiO6", "space_group": "P2_1/c", "property": "relaxed structure and formation energy", "method": {"name": "r²SCAN+U (U = 1.7 eV on Mn and 1.4 eV on Ti)", "program": "dft", "known_error": "On oxides and halides with a U in our tests, it missed measured formation enthalpies by 0.03 eV per atom and volumes by 1% on average. Its competing phases and elements may have used any of our builds. Put on one zero, their energies agreed within 0.13 meV per atom in nine of ten, but about one magnetic run in fifty ended in another state."}, "notes": ["A learned potential took the relaxation's first steps, and DFT finished it. No distortion of lower symmetry was looked for, except any that an order of spins or orbitals brings, so the crystal may be unstable against one.", "The hull is built from a list of measured and predicted phases of these elements, in the same method. Most of those were relaxed by a learned potential and then loosely by DFT, which in a few left the potential's cell as it was.", "The energies of the metals with a U, and of O₂, F₂ and Cl₂, each have a shift that is fitted to measured formation enthalpies.", "A label such as O1 counts that element's sites, in the structure's order.", "The formation energy is relative to fcc Ca, Mn's fitted energy, Ti's fitted energy and O₂'s fitted energy.", "The relaxed crystal is itself among the listed phases, one from the Materials Project.", "In our tests on oxides, the gap in r²SCAN with a U missed measured ones by 0.5 eV on average, and was about as often too wide as too narrow.", "r²SCAN+U can choose the wrong magnetic order, or give one to a crystal that really has none."], "caution": "Some of these results are doubtful; see the notes after them.", "values": {"formation_energy_eV_per_atom": -3.011, "energy_above_hull_meV_per_atom": 0, "band_gap_eV": 2.12, "gap_is_direct": true, "least_direct_gap_eV": 2.12, "density_g_per_cm3": 4.32, "volume_Å3_per_atom": 10.73, "magnetic_order": "antiferromagnetic", "kind_of_order_is_decided_in_this_method": true, "net_moment_μB_per_formula_unit": 0.0, "dimensions_of_bonding": 3, "is_polar": false, "nearest_neighbours_Å": {"Mn–O": 1.9, "Ti–O": 1.95, "Ca–O": 2.34}, "neighbours": {"Ca": "10 O (8 at 2.34 to 2.64 and 2 at 2.99 to 3.00 Å) [2 more O at 3.18 to 3.19 Å]", "Mn": "6 O at 1.90 Å [MnO₆ octahedron]", "Ti": "6 O at 1.95 Å [TiO₆ octahedron]", "O1": "1 Mn at 1.90 Å, 1 Ti at 1.95 Å (Mn–O–Ti 156°) and 3 Ca (1 at 2.36, 1 at 2.57 and 1 at 2.62 Å)", "O2": "1 Mn at 1.90 Å, 1 Ti at 1.95 Å (Mn–O–Ti 156°) and 3 Ca (1 at 2.36, 1 at 2.56 and 1 at 2.64 Å)", "O3": "1 Mn at 1.90 Å, 1 Ti at 1.95 Å (Mn–O–Ti 157°) and 4 Ca (2 at 2.34 to 2.44 and 2 at 2.99 to 3.00 Å)"}, "shortest_distances_of_other_pairs_Å": {"Ca–Mn": 3.11, "Ca–Ti": 3.12, "Ca–Ca": 3.72, "Mn–Ti": 3.77}, "lowest_mixture_of_other_formulas": [{"formula": "CaTiO3", "space_group": "Pnma", "share_of_atoms": 0.5, "formation_energy_eV_per_atom": -3.455, "structure_is_from": "the Materials Project"}, {"formula": "Ca2Mn3O8", "space_group": "C2/m", "share_of_atoms": 0.325, "formation_energy_eV_per_atom": -2.432, "structure_is_from": "the Materials Project"}, {"formula": "Ca2MnO4", "space_group": "I4_1/acd", "share_of_atoms": 0.175, "formation_energy_eV_per_atom": -2.784, "structure_is_from": "the Materials Project"}], "energy_above_that_mixture_meV_per_atom": -7}, "structure": {"cell": {"a": 5.31, "b": 5.363, "c": 9.209, "beta": 125.12}, "sites": [["Ca", "4e", 0.2421, 0.0378, 0.7495], ["Mn", "2a", 0, 0, 0], ["Ti", "2d", 0.5, 0, 0.5], ["O", "4e", 0.1715, 0.2159, 0.4635], ["O", "4e", 0.2472, 0.7094, 0.4631], ["O", "4e", 0.3167, 0.0146, 0.2464]], "relaxed_in": "r²SCAN+U (U = 1.7 eV on Mn and 1.4 eV on Ti)", "before_relaxation": {"source": "a calculated one from the Materials Project", "space_group": "P2_1/c", "cell": {"a": 5.37, "b": 5.431, "c": 9.318, "beta": 125.12}, "sites": [["Ca", "4e", 0.2424, 0.0389, 0.7493], ["Mn", "2a", 0, 0, 0], ["Ti", "2d", 0.5, 0, 0.5], ["O", "4e", 0.1701, 0.2137, 0.4628], ["O", "4e", 0.248, 0.7091, 0.4616], ["O", "4e", 0.3193, 0.0171, 0.2475]]}}, "notes_on_the_results": {"notes": ["Through its 10 O, Ca shares faces with 2 Ca, 2 Mn and 2 Ti, edges with 4 Ca, 2 Mn and 2 Ti, and corners with 8 Ca. Through its 6 O, Mn shares faces with 4 Ca, edges with 4 Ca, and corners with 6 Ti. Through its 6 O, Ti shares faces with 4 Ca, edges with 4 Ca, and corners with 6 Mn.", "Another structure of this formula, one from the Materials Project in space group I4/m, lies 13 meV per atom above the crystal.", "In rougher runs, whose k-points may differ, another magnetic order lies only 2.5 meV per Mn above the one that is given, and has a gap in r²SCAN+U that is about 0.4 eV wider.", "Occupations of the d shells' natural orbitals, out of 1 for each spin, with U = 1.7 eV on Mn and 1.4 eV on Ti: Mn, majority 0.99 × 3, 0.47, 0.46 and minority 0.32 × 2, 0.15, 0.14, 0.13; Ti, 0.29 × 2, 0.20, 0.19, 0.18 in both spins.", "The band gap is direct, at Γ. The valence bands are as high at the zone-boundary point k = (0.5, 0.5, −0.5), to within 0.01 eV. Here k is in the reciprocal axes of the conventional cell."]}, "run_times": {"relaxation_and_ground_state": ["The learned potential PET-OMat, first guess at the structure, which DFT may not use (20 atoms): 7 s on 4 vCPUs (Intel Xeon).", "r²SCAN+U single point, 4 runs (20 atoms, 48 k-points): from 14 s (light settings) to 23 s (spin-polarised) on 4 vCPUs (AMD EPYC), summing to 72 s.", "r²SCAN+U single point, 9 runs (spin-polarised): from 11 s (20 atoms, 48 k-points, light settings) to 25 s (20 atoms, 200 k-points) on 16 vCPUs (AMD EPYC), summing to 2.8 min.", "r²SCAN+U relaxation (20 atoms, 48 k-points, spin-polarised, 5 steps): 17 s on 16 vCPUs (AMD EPYC).", "r²SCAN+U single point with band energies, 3 runs (20 atoms, 200 k-points, spin-polarised): from 34 s (bands at 29 k-points) to 60 s (bands at 152 k-points) on 16 vCPUs (AMD EPYC), summing to 2.2 min.", "Together these used 91 vCPU-minutes."]}}